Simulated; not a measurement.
{"formula": "K2WSe4", "space_group": "Pnma", "property": "effective masses", "method": {"name": "r²SCAN+rVV10 without spin–orbit coupling or phonons, as the bare bands' conductivity masses, averaged over each edge's carriers at 300 K", "program": "The DFT code and BoltzTraP2 26.3.1", "known_error": "In our tests against HSE06 with spin–orbit coupling, r²SCAN's mean masses were 8% off for the electrons of 12 semiconductors and 13% off for the holes of nine, which were mostly too light."}, "notes": ["A carrier's mass is the harmonic mean over directions.", "The distance to the next band is the least at one k-point, among the states within 0.1 eV of the edge.", "Spin–orbit coupling on its heavy atoms can change the masses markedly.", "The remaining notes are on the crystal's structure and ground state.", "The gap in r²SCAN+rVV10 is typically 20 to 30% too narrow, by our tests."], "structure": {"cell": {"a": 9.687, "b": 7.112, "c": 12.518}, "sites": [["K", "4c", 0.0516, 0.25, 0.1553], ["K", "4c", 0.3402, 0.25, 0.8828], ["W", "4c", 0.2506, 0.25, 0.5655], ["Se", "4c", 0.2213, 0.25, 0.3818], ["Se", "4c", 0.4839, 0.25, 0.6128], ["Se", "8d", 0.142, 0.5102, 0.6361]], "relaxed_in": "r²SCAN+rVV10", "starting_structure": "a measured one from the Crystallography Open Database"}, "values": {"electron_mass_mₑ": 0.91, "electron_masses_by_direction_mₑ": {"along b": 0.53, "along c": 1.2, "along a": 1.8}, "electron_density_of_states_mass_mₑ": 1.0, "effective_density_of_conduction_states_at_300_K_per_cm3": 2.5e+19, "conduction_bottom_at": "Γ", "distance_to_the_next_conduction_band_eV": 0.2, "hole_mass_mₑ": 1.1, "hole_masses_by_direction_mₑ": {"along b": 0.51, "along c": 2.4, "along a": 2.7}, "hole_density_of_states_mass_mₑ": 1.4, "effective_density_of_valence_states_at_300_K_per_cm3": 4.3e+19, "valence_top_at": "Γ", "distance_to_the_next_valence_band_eV": 0.0}, "ground_state": {"method": "r²SCAN+rVV10", "program": "dft", "energy_above_hull_meV_per_atom": 0, "magnetic_order": "none"}, "run_times": {"this_property": ["r²SCAN+rVV10 single point with band energies, 6 runs (28 atoms, 12 k-points): from 18 s (bands at 20 k-points) to 3.5 min (bands at 320 k-points) on 16 vCPUs, summing to 8.1 min.", "BoltzTraP2, band interpolation and Boltzmann transport (28 atoms, 12 bands, 293 irreducible k-points): 9 s on 4 vCPUs (AMD EPYC).", "Together these used 2.2 vCPU-hours."]}}